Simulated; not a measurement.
{"step": "cyclo[CH(SiI2)CHCHCHCH]* → cyclo[CH(SiI)CHCHCHCH]* + I*", "face": "MnP-type RhSi(011)", "about": "Part of a network of reactions for the thermal atomic layer deposition of RhSi on itself. The slab was cut from the crystal at rev-vdW-DF2's lattice (a = 5.570, b = 3.107, c = 6.393 Å), and is 7.0 Å thick, with its lowest 50% of atoms held and Si outermost. In rev-vdW-DF2 it had the lowest surface energy of 38 endings of 9 low-index faces that aren't polar, each in its smallest cell, at chemical potentials midway between those of the film's equilibria with its two neighbouring solids. In rev-vdW-DF2's tests of this slab with Cl, CO and an adatom, a finer k-mesh than the energies' moved an energy of adsorption by up to 0.02 eV (1.2%), and more held layers by 0.05 eV (3.8%), where the percentages are of those energies' mean size. The film is taken to be this form of the crystal, though it may grow in another, or be amorphous.", "method": "Plane-wave PAW DFT in our DFT code. rev-vdW-DF2 made the structures and vibrations, from starts that learned potentials proposed, and r²SCAN+rVV10, optB88-vdW and RPBE are single points on those structures. optB88-vdW is close kin to rev-vdW-DF2, so their agreement shows little, and RPBE has no dispersion, so it binds large fragments too weakly. A star marks what is adsorbed. Each fragment is alone in its cell on a clean face, where a film that grows is crowded and rough. Energies are electronic, with no zero-point energy unless they say so. The slab is Rh48Si48, with its lowest 48 atoms held, in a cell of 1.58 nm² by 25 Å, with a dipole correction. Its k-mesh is 2×2 shifted for structures and 2×2 shifted for energies, which are extrapolated from a Gaussian smearing of 0.2 eV. Each energy had a search for lower electronic states. rev-vdW-DF2's also tested for a magnet, and the other methods have spin only where it found one. Wavenumbers are with the slab held still, so by the reduced mass the stretch of a bond to one of its atoms is too low, by up to about half where that atom is much the lighter. Reactants and products are each at their lowest found, and apart, from runs that aren't among those timed here. Atoms count as bonded within 1.22 times the sum of their covalent radii plus 0.1 Å, and hollows of different stacking aren't told apart.", "search": "The learned potential PET-MAD began 18 scans and 40 guesses with the bonds half made, and refined the lowest, which it also tried at 24 other places. Another learned potential climbed from 32 copies of the lowest tops. DFT tried 2 of the lowest paths, and a lower one may exist. Moves between sites and conformers are taken to be faster than the step. One calculator jumped between all these structures, which is the likely cause of any warning on its trajectory's energy.", "known_errors": ["Against 15 barriers of small molecules on Ru, Rh, Ir and NiAl, derived from measurements (three are those of functionals that match molecular beams, one of them RPBE), the mean absolute error was 0.41 eV (46% of the mean size) in rev-vdW-DF2, 0.50 (55%) in r²SCAN+rVV10, 0.35 (39%) in optB88-vdW and 0.16 (18%) in RPBE. On average rev-vdW-DF2 put the 7 from the gas 0.56 eV (77%) too low, the 5 splittings on the surface 0.29 eV (31%) too low and the 3 recombinations 0.28 eV (22%) too high. In rev-vdW-DF2, 29 differences between them of over 0.2 eV (0.87 on average) were 58% off, and 86% had the right sign. So rev-vdW-DF2 missed our pass mark (0.2 eV and 25%, with differences under 50% off and 85% right in sign). RPBE met it. Trends between faces are barely tested. No measured case had a halogen, a precursor or a large ligand, or was on Mo or a silicide.", "A random 162 steps were searched again on PET-MAD alone, about three times as hard and from another seed. In rev-vdW-DF2 its top was over 0.1 eV lower (about 14% of a typical barrier) in 24, and that much higher in 11. Only 10 of the lower ones were converged saddles that lead to the products, and those were at most 0.5 eV lower.", "As a test of the program alone, VASP made r²SCAN+rVV10 single points on the same structures for 1099 steps of smaller fragments without spin. Its barriers differed from our DFT code's by a mean 0.004 eV (0.6% of their mean size), and by at most 0.03."], "outcome": "The top is a saddle that was converged on DFT's forces, with a negative curvature along its mode. DFT relaxations from its two sides gave the structures before and after it. Those could stop at 0.05 eV/Å, so either may be a shelf and no true minimum. The I–Si distance is already 3.39 Å in the minimum before this saddle, which is past what counts as a bond. DFT also followed that first stretch, and its top lies 0.03 eV lower in rev-vdW-DF2, though that is no converged saddle.", "top_above_the_reactants_eV": {"rev-vdW-DF2": 0.22, "r²SCAN+rVV10": 0.27, "optB88-vdW": 0.18, "RPBE": 0.06, "range": "0.21 eV, 115% of their mean size (0.09 eV without RPBE)"}, "reaction_energy_eV": {"rev-vdW-DF2": 0.07, "r²SCAN+rVV10": 0.16, "optB88-vdW": 0.09, "RPBE": 0.12, "range": "0.09 eV, 82% of their mean size (0.09 eV without RPBE)", "signs": "agree"}, "rates": {"about": "By transition-state theory, at kT/h over the highest in free energy of the top and the two sides, with no tunnelling, diffusion or count of equivalent paths. Where two fragments meet, a constant is per site, and is to be multiplied by both coverages. The adsorbate's atoms vibrate harmonically on a rigid slab, with imaginary modes and those under 50 cm⁻¹ raised to that, which understates the entropy of what is loosely bound.", "°C": [200, 300, 400], "forward": {"rev-vdW-DF2_zero_point_change_to_the_top_eV": -0.01, "rev-vdW-DF2_prefactor_over_the_top_at_300_°C_per_s": "2.0e+12", "log10_rate_constant_per_s": {"rev-vdW-DF2": [10.1, 10.5, 10.8], "r²SCAN+rVV10": [9.5, 10.0, 10.4], "optB88-vdW": [10.5, 10.8, 11.1], "RPBE": [11.8, 11.9, 12.0], "range": [2.3, 1.9, 1.6], "range_without_RPBE": [1.0, 0.8, 0.7]}}, "backward": {"rev-vdW-DF2_zero_point_change_to_the_top_eV": 0.0, "rev-vdW-DF2_prefactor_over_the_top_at_300_°C_per_s": "1.5e+12", "log10_rate_constant_per_s": {"rev-vdW-DF2": [10.6, 10.9, 11.1], "r²SCAN+rVV10": [10.9, 11.1, 11.3], "optB88-vdW": [11.2, 11.4, 11.5], "RPBE": [12.7, 12.6, 12.5], "range": [2.1, 1.7, 1.4], "range_without_RPBE": [0.6, 0.5, 0.4]}}}, "in_rev-vdW-DF2": {"apart": {"cyclo[CH(SiI2)CHCHCHCH]*": "I to 1 Rh (×2); Si to 2 Rh; C to 1 Si (×2); C to 1 Rh (×2)", "I*": "I to 2 Rh and 1 Si", "cyclo[CH(SiI)CHCHCHCH]*": "I to 1 Rh; Si to 2 Rh; C to 1 Si (×2); C to 1 Rh"}, "along_the_path": {"before": {"eV_against_the_top_on_the_structures_mesh": -0.03, "parting_I1–Si2_Å": 3.39, "bonded": "I to 1 Rh and 1 Si; Si to 2 Rh; I to 1 Rh; C to 1 Si (×2); C to 1 Rh"}, "top": {"eV_against_the_top_on_the_structures_mesh": 0.0, "parting_I1–Si2_Å": 3.87, "bonded": "I to 1 Si; Si to 2 Rh; I to 1 Rh; C to 1 Si (×2); C to 1 Rh"}, "after": {"eV_against_the_top_on_the_structures_mesh": -0.2, "parting_I1–Si2_Å": 5.17, "bonded": "I to 1 Si; Si to 2 Rh; I to 1 Rh; C to 1 Si (×2); C to 1 Rh"}}, "at_the_top": {"bonds_to_the_slab_Å": {"I1–Si(s)": [2.6], "Si2–Rh(s)": [2.28, 2.46], "I3–Rh(s)": [2.92], "C6–Si(s)": [1.94], "C10–Rh(s)": [2.5], "C12–Si(s)": [1.95]}, "own_bonds_Å": {"Si2–I3": 2.62, "Si2–C4": 1.93, "C4–C6": 1.55, "C6–C8": 1.51, "C8–C10": 1.38, "C4–C12": 1.58, "C10–C12": 1.51}, "bader_charge_e": -1.0, "bader_charges_e": {"I1": -0.39, "Si2": 1.42, "I3": -0.34, "C4": -0.59, "C6": -0.57, "C8": -0.09, "C10": -0.09, "C12": -0.58}, "work_function_eV": {"clean": 4.84, "with_it": 4.51}, "d_band_centre_of_the_bonded_atoms_when_clean_eV": -2.07, "largest_move_of_a_slab_atom_Å": 0.3, "wavenumbers_cm-1": "17i 36 52 57 83 109 124 160 210 216 288 327 352 374 498 611 675 726 735 749 832 877 882 938 972 972 1004 1064 1076 1136 1210 1220 1291 1461 2954 2985 3004 3087 3106", "structure_Å": "I1 0.00 0.00 2.61; Si2 3.58 0.22 1.16; I3 4.47 2.47 2.16; C4 4.51 -0.95 2.39; H5 4.31 -0.70 3.44; C6 4.17 -2.43 2.08; H7 3.47 -2.90 2.78; C8 5.52 -3.11 1.98; H9 5.65 -4.19 2.00; C10 6.54 -2.19 1.91; H11 7.60 -2.44 1.93; C12 6.04 -0.77 2.06; H13 6.57 -0.18 2.82; Si(s) -0.85 0.19 0.16; Rh(s) 4.12 -0.55 -0.91; Rh(s) 1.58 0.50 -0.25; Rh(s) 5.63 2.02 -0.49; Si(s) 3.81 -2.77 0.20; Rh(s) 6.12 -2.55 -0.53; Si(s) 6.36 -0.18 0.23"}}, "notes": ["In RPBE the top lies below the reactants or the products, so the barrier is only the rise to the higher of those."], "run_times": ["a search for a fragment's poses with the learned potential PET-MAD (109 atoms): 1,048 s on 16 vCPUs (Intel Xeon).", "a search for a step's saddles with the learned potential PET-MAD (109 atoms): 1,073 s on 16 vCPUs (Intel Xeon).", "rev-vdW-DF2 search for a saddle and its ends in our DFT code, with the learned potential PET-MAD choosing the steps, 3 runs (109 atoms): 522 to 1,927 s each on 16 vCPUs (AMD EPYC, Intel Xeon).", "rev-vdW-DF2 relaxation of a slab in our DFT code (96 atoms): 34 s on 16 vCPUs (AMD EPYC).", "rev-vdW-DF2 single point on a slab in our DFT code, with a search for lower electronic states, 3 runs (96 to 109 atoms): 30 to 830 s each on 16 vCPUs (AMD EPYC, Intel Xeon).", "r²SCAN+rVV10 single point on a slab in our DFT code, with a search for lower electronic states, 2 runs (96 to 109 atoms): 138 to 242 s each on 16 vCPUs (AMD EPYC, Intel Xeon).", "optB88-vdW single point on a slab in our DFT code, with a search for lower electronic states, 2 runs (96 to 109 atoms): 26 to 53 s each on 16 vCPUs (AMD EPYC).", "RPBE single point on a slab in our DFT code, with a search for lower electronic states, 2 runs (96 to 109 atoms): 19 to 30 s each on 16 vCPUs (AMD EPYC).", "searches for saddles and their ends with a learned potential, and not DFT (109 atoms): 20 s on one shared H100.", "rev-vdW-DF2 force constants of an adsorbate by finite differences in our DFT code, 3 runs (109 atoms): 492 to 1,688 s each on 16 vCPUs (AMD EPYC, Intel Xeon)."]}